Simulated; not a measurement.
{"formula": "VFeRh2", "space_group": "I4/mmm", "property": "electric field gradients and quadrupole couplings", "method": {"name": "r²SCAN", "program": "dft", "known_error": "In our tests on 74 crystals, none a known magnet or with a U, 83 quadrupole couplings lay typically 10% from the measured ones, but small ones can be far off, and in four salts with nearly degenerate d orbitals Fe's Mössbauer splittings were mostly 1.6 to 3 times too large."}, "notes": ["The gradients are for atoms at rest. Vzz is the tensor's principal value of largest size. A coupling is the size of eQVzz/h, for the isotope's tabulated quadrupole moment Q (Stone, IAEA, INDC(NDS)-0833, 2021).", "The gradients are those of the magnetic state, whose order, uneven filling of the orbitals or slight distortion can give a site a gradient or an asymmetry that the structure's symmetry forbids. Where it makes a site's atoms differ, the largest is given. An NQR line leaves out the hyperfine field of that order, which would split it.", "The remaining notes are on the crystal's structure and ground state.", "r²SCAN puts the magnetic metals Cr, Fe and Co too low in energy beside many of their compounds, so one that has been made can seem unstable, most of all where that element is among its competing phases.", "r²SCAN can give a metal moments that are too large, or that the real one lacks, and can choose the wrong order."], "caution": "Some of these results are doubtful; see the notes after them.", "structure": {"cell": {"a": 3.881, "c": 7.046}, "sites": [["V", "2a", 0, 0, 0], ["Fe", "2b", 0, 0, 0.5], ["Rh", "4d", 0, 0.5, 0.25]], "relaxed_in": "r²SCAN", "starting_structure": "a calculated one from the Alexandria database"}, "values": {"sites": {"V": {"Vzz_1e21_V_per_m2": 1.3, "asymmetry": 0.0, "Vzz_axis": "along c", "isotope": "51V", "quadrupole_coupling_size_MHz": 1.63, "highest_NQR_line_MHz": 0.35}, "Fe": {"Vzz_1e21_V_per_m2": 1.55, "asymmetry": 0.0}, "Rh": {"Vzz_1e21_V_per_m2": 5.51, "asymmetry": 0.0}}}, "ground_state": {"method": "r²SCAN", "program": "dft", "energy_above_hull_meV_per_atom": 21, "magnetic_order": "antiferromagnetic"}, "notes_on_the_results": {"notes": ["By Löwdin's projections, V's d orbitals hold 3.82 electrons, and dxy + dx²−y² − (dxz + dyz)/2 − dz² is +0.10, with z along the axis of Vzz. These counts move charge from anions to cations, so they compare only between sites with like neighbours, and to about 0.03 electron. A positive imbalance makes Vzz more positive, but uneven p orbitals, which aren't counted, often outweigh it.", "At Fe and Rh, a coarser mesh of k-points may change the gradient by up to a quarter, or by 0.04 × 10²¹ V/m² where it is small."]}, "run_times": {"this_property": ["r²SCAN single point with electric field gradients, 2 runs (8 atoms, spin-polarised): 46 s (3,600 k-points) and 62 s (1,728 k-points) on 16 vCPUs (Intel Xeon).", "r²SCAN single point (8 atoms, 1,944 k-points, spin-polarised): 45 s on 16 vCPUs (Intel Xeon).", "Together these used 41 vCPU-minutes."]}}